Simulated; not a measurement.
{"formula": "ScRhSn4", "space_group": "I4/mcm", "property": "orbital make-up of the electronic states", "method": {"name": "r²SCAN, with Löwdin's projections of the states", "program": "our DFT code", "known_error": "In our tests on 61 crystals, our DFT code and VASP agreed within 0.05 eV on a centre and 1 point on a share nine times in ten, but another choice of orbitals often changes a share by 10 to 60% of itself, and typically moves a centre by 0.1 eV, or by 0.3 for an early metal's d and 0.7 for a metal's p."}, "notes": ["Our DFT code projects the states on free atoms' orbitals, made orthogonal by Löwdin's method, and our own script averages over energy, so counts and shares are approximate.", "A shell's centre is the mean energy of the middle 80% of its filled states, over all its element's atoms, and its marks are the means around their 10% and 90% points. Its count includes its share of the bonds, so a formally empty shell has one too.", "Energies are from the Fermi level, and states are counted down to −12 eV, or −17 for Sc 3d, Sn 5s and Sn 5p. A shell may have gaps between its marks, so its centre is a mean and needn't be a level. Weight in a distant band can pull a mark far out, and the centre too.", "Densities of states are of both spins, and are converged to about 5%, except beside narrow peaks and in dips. Those at the Fermi level are averaged over about 0.1 eV, so beside a steep edge they take in its tail.", "The rest of the states lies in shells that aren't named, such as most elements' outer s, or in no orbital, as between the atoms. Most metals' empty p shells aren't projected on, so their neighbours' counts and shares take in part of that weight.", "The d shell of Sc is wide enough to take in part of the neighbours' states, so its weight in the filled states and at the Fermi level can be too high.", "These states are calculated without spin–orbit coupling, which would split Sn 5p.", "The remaining notes are on the crystal's structure and ground state.", "r²SCAN puts grey tin, the reference for Sn, about 0.1 eV per atom too far below white tin, the metal (against the real difference in Mehl et al., arXiv:2010.07168). So a metal's formation energy can be about 0.1 eV too high for each Sn atom, as our fit to measured intermetallics also finds, with a wide scatter. That changes its energy above the hull only where elemental Sn is a competing phase."], "values": {"filled_shells": {"Sc 3d": {"electrons_per_atom": 1.9, "centre_eV": -1.86, "lower_mark_eV": -5.7, "upper_mark_eV": -0.4}, "Rh 4d": {"electrons_per_atom": 8.5, "centre_eV": -2.52, "lower_mark_eV": -4.5, "upper_mark_eV": -1.0}, "Sn 5s": {"electrons_per_atom": 1.5, "centre_eV": -7.21, "lower_mark_eV": -9.9, "upper_mark_eV": -2.5}, "Sn 5p": {"electrons_per_atom": 2.6, "centre_eV": -3.03, "lower_mark_eV": -7.5, "upper_mark_eV": -0.6}}, "states_at_the_fermi_level_per_eV_per_atom": 0.36, "mean_states_per_eV_per_atom_in_ranges_from_the_fermi_level": {"−1.5 to 0 eV": 0.64, "−0.3 to 0 eV": 0.42, "0 to 0.3 eV": 0.45, "0 to 1.5 eV": 0.48}, "shares_at_the_fermi_level_percent": {"Sn 5p": 59, "Sc 3d": 17, "Rh 4d": 14, "Sn 5s": 6, "the rest": 5}, "states_at_the_fermi_level_per_eV_per_atom_of_its_element": {"Sc 3d": 0.36, "Rh 4d": 0.31, "Sn 5s": 0.031, "Sn 5p": 0.32}}, "structure": {"cell": {"a": 6.442, "c": 13.135}, "sites": [["Sc", "4a", 0, 0, 0.25], ["Rh", "4c", 0, 0, 0], ["Sn", "16l", 0.1677, 0.6677, 0.1104]], "relaxed_in": "r²SCAN", "starting_structure": "a calculated one from the Alexandria database"}, "ground_state": {"method": "r²SCAN", "program": "our DFT code", "energy_above_hull_meV_per_atom": 92, "magnetic_order": "none"}, "notes_on_the_results": {"notes": ["Within 1.5 eV of the Fermi level the density of states, per eV and atom and averaged over about 0.1 eV, is highest (0.82) at −1.10 eV. Within 1.5 eV of the Fermi level it is lowest (0.33) at +0.05 eV."]}, "run_times": {"this_property": ["Our DFT code, r²SCAN single point with density of states (12 atoms, 6×6×6 k-mesh, 12×12×12 k-mesh for the density of states): 56 s on 16 vCPUs (Intel Xeon)."]}}